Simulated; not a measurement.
{"formula": "Na2PdSe2", "space_group": "Cmc2_1", "property": "large polarons", "method": {"name": "r²SCAN, by Fröhlich's model and Feynman's solution of it, from the band masses, the Born charges and the vibrations at Γ", "program": "dft", "known_error": "In our tests on six simple semiconductors and halides, the electrons' coupling lay within 20% of the value that follows from measurements in five (listed by Devreese, arXiv:cond-mat/0004497) and was half of it in CuCl (whose measured phonon we took from memory), and holes, edges of d or f bands and compounds of Pb, Bi or Po weren't tested."}, "notes": ["Spin–orbit coupling is left out. Where an edge is made of the levels of Se, other than s levels, it can change that carrier's mass severalfold, and the other values change with the mass.", "Masses are in electron masses, at the polar phonons' energy from each band edge, and α is the Fröhlich coupling. The model leaves out short-range forces, which can trap a carrier whatever its α.", "Here k is in the reciprocal vectors of the cell that is given."], "caution": "Some of these results are doubtful; see the notes after them.", "structure": {"cell": {"a": 3.711, "b": 10.707, "c": 11.319}, "sites": [["Na", "4a", 0, 0.0634, 0], ["Na", "4a", 0, 0.3242, 0.2205], ["Pd", "4a", 0, 0.3648, 0.8788], ["Se", "4a", 0, 0.0468, 0.2592], ["Se", "4a", 0, 0.2225, 0.4998]], "relaxed_in": "r²SCAN", "starting_structure": "a calculated one from the Materials Project"}, "values": {"electron_frohlich_coupling": 1.56, "electron_polaron_binding_meV": 34, "electron_polaron_mass_m_e": 0.87, "hole_frohlich_coupling": 1.73, "hole_polaron_binding_meV": 37, "hole_polaron_mass_m_e": 1.9, "mean_longitudinal_polar_phonon_meV": 21}, "ground_state": {"method": "r²SCAN", "program": "dft", "energy_above_hull_meV_per_atom": 0, "magnetic_order": "none"}, "notes_on_the_results": {"notes": ["ε∞ is 7.27 and ε₀ is 12.5, and 1/ε∞ − 1/ε₀, as a mean over directions, is 0.0605. The longitudinal polar modes that screen most lie between 15 and 30 meV.", "Electrons, at a point near k = (0.25, 0.2, 0.03): the conductivity mass is 0.59, and α uses ⟨√m⟩² = 0.86. Summed over the polar modes, α is 1.56, and with a mean phonon of 21 meV the length √(ħ/2mω) is 14.4 Å. The polaron is bound by 33.9 meV, and its mass is 0.87. With the band's anisotropy, the coupling adds to the polaron's mass, to first order, as α = 2.05 would in a round band. By direction and band, the masses run from about 0.24 to 5.4 or more, so one mass stands for them only roughly.", "Holes, at the zone-boundary point k = (0, 1, 0): the conductivity mass is 1.3, and α uses ⟨√m⟩² = 1.3. Summed over the polar modes, α is 1.73, and with a mean phonon of 21 meV the length √(ħ/2mω) is 12.0 Å. The polaron is bound by 37.0 meV, and its mass is 1.9.", "Each band within 0.12 eV of an edge is calculated out to 0.4 Å⁻¹ from it, and interpolated smoothly between the calculated directions. The conductivity mass is from the carriers' mean squared speed in those bands, by Boltzmann's weights. Their kT is set to two fifths of the phonons' energy, so that a parabolic band's current would be carried at that energy.", "For the coupling and the range of masses, a band is taken as a parabola in each direction, which understates α and the polaron's mass where it flattens further out. Where it doesn't reach the phonons' energy, the parabola is fitted where it comes nearest to that, and is rough. In the coupling, a split-off band counts by its Boltzmann factor at 300 K, or is left out if it's over 0.04 eV away and flat in some direction. A polaron's mass is the conductivity mass times the factor that Feynman's whole solution gives for the ellipsoid that best fits its band.", "With so narrow a calculated gap, ε∞ and a light band's mass can be far off, and the polarons' values with them.", "The remaining notes are on the crystal's structure and ground state.", "An estimate puts this formula's other structure higher. It rests on a stored DFT result in the DFT code's r²SCAN+rVV10, shifted by a fit to the scale of the DFT code's r²SCAN. Only the shift depends on a structure that a learned potential relaxed.", "At its size, the gap in r²SCAN is typically 20 to 40% too narrow, by our tests, and can be under half the real one."]}, "run_times": {"this_property": ["r²SCAN DFPT Γ-point phonons, permittivity and Born charges with their ground state (10 atoms, 96 k-points, further k-points of its own for the field's response): 48 s on 16 vCPUs (AMD EPYC).", "r²SCAN single point with band energies (10 atoms, 48 k-points, bands at 393 k-points): 34 s on 16 vCPUs (AMD EPYC).", "r²SCAN single point with band energies, 3 runs (10 atoms, 48 k-points): from 8 s (bands at 1 k-point) to 21 s (bands at 56 k-points) on 4 vCPUs (AMD EPYC), summing to 38 s.", "Together these used 24 vCPU-minutes."]}}